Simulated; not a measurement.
{"formula": "K2U2TiTe6", "space_group": "C2/m", "property": "magnetic ground state among collinear orders", "method": {"name": "r²SCAN+rVV10", "program": "dft", "known_error": "On compounds of Ce, Yb and the actinides in our tests, it told rightly whether a magnet has a net moment or is an antiferromagnet in 29 of 41, and gave moments to 30 of 43 that have no magnetic order. Its competing phases and elements may have used any of our builds. Put on one zero, their energies agreed within 0.13 meV per atom in nine of ten, but about one magnetic run in fifty ended in another state."}, "notes": ["The moments are spins alone, and a site's is that within a sphere whose radius is about 0.4 of its atom's shortest bond.", "A label such as Te1 counts that element's sites, in the structure's order.", "The values with spin–orbit coupling rest on a further run, with no atom moved and the spins started along c. All the others leave it out. A small change in an actinide's spin doesn't show that the coupling matters little.", "The polarisation is averaged over about 0.1 eV.", "A partly filled 5f shell has several states in r²SCAN, and a calculation can end in one that is up to 0.1 eV per atom above the lowest, with another gap and another ranking of the magnetic orders. In our tests, r²SCAN's volumes for metals with moments on uranium ran from 4% too small to 7% too large.", "The moments on uranium are the spins alone, without the orbital moment, which opposes the spin and is usually as large or larger. The real moments on uranium, and their order, may be quite different, and in many such metals they vanish.", "r²SCAN+rVV10 can give a metal moments that are too large, or that the real one lacks, and can choose the wrong order."], "caution": "Some of these results are doubtful; see the notes after them.", "values": {"magnetic_order": "ferromagnetic", "kind_of_order_is_decided_in_this_method": false, "net_moment_μB_per_formula_unit": 6.0, "magnetisation_T": 0.18, "site_moments_μB": {"U": 2.45, "Ti": 0.94, "Te1": -0.07, "Te2": -0.07}, "spin_polarisation_at_fermi_level_percent": 100, "whole_band_gap_of_the_insulating_spin_eV": 1.55, "with_spin_orbit": {"sizes_of_spin_moments_μB": {"U": 2.29, "Ti": 1.01}, "net_spin_moment_μB_per_formula_unit": 5.81}, "without_it_on_the_same_k_points": {"sizes_of_spin_moments_μB": {"U": 2.45, "Ti": 0.94}, "net_spin_moment_μB_per_formula_unit": 6.0}, "list_of_orders": [{"order": "parallel spins", "energy_meV_per_magnetic_atom": 0}, {"order": "spins opposed in none of the Ti–U pairs at 4.24 Å, none of the U–U pairs at 4.27 Å and all at 8.65 Å", "energy_meV_per_magnetic_atom": 0.0}, {"order": "spins opposed in half of the Ti–U pairs at 4.24 Å, 1/4 of the U–U pairs at 4.27 Å and 3/4 at 8.65 Å", "energy_meV_per_magnetic_atom": 10.7}, {"order": "spins opposed in all of the Ti–U pairs at 4.24 Å, half of the U–U pairs at 4.27 Å and half at 8.65 Å (0.7 μB on Ti)", "energy_meV_per_magnetic_atom": 29}, {"order": "Ti opposed to U (spins opposed in all of the Ti–U pairs at 4.24 Å, none of the U–U pairs at 4.27 Å and none at 8.65 Å)", "energy_meV_per_magnetic_atom": 59}]}, "structure": {"cell": {"a": 7.467, "b": 12.811, "c": 8.723, "beta": 107.49}, "sites": [["K", "4g", 0, 0.1737, 0], ["U", "4h", 0, 0.3316, 0.5], ["Ti", "2c", 0, 0, 0.5], ["Te", "4i", 0.2403, 0, 0.294], ["Te", "8j", 0.232, 0.1542, 0.7097]], "relaxed_in": "r²SCAN+rVV10", "starting_structure": "a calculated one from the Alexandria database"}, "ground_state": {"method": "r²SCAN+rVV10", "program": "dft", "energy_above_hull_meV_per_atom": 48}, "notes_on_the_results": {"notes": ["By their coarse meshes of k-points, the list's energies can be several meV off.", "The magnetic order is undecided, since the lowest states are too close to rank with confidence. One of them has opposed spins and no net moment, and the values are for another.", "This is the lowest state found from 14 collinear starts. The list's distances and energies, per U or Ti atom, are from rougher runs with fewer k-points, on the structure relaxed from parallel spins. With the two compared states relaxed and with the full k-points, the best other state lies within 0.1 meV per U or Ti atom of it. The list leaves out further states, from +29 up.", "It is a half-metal, with its gap in the minority spin. DFT can miss strong correlation in the 5f bands of uranium, so the real states at the Fermi level may be quite different.", "Spin–orbit coupling takes the ground state's density of states at the Fermi level from 0.32 to 0.39 per eV per atom."]}}